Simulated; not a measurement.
{"formula": "Hf2RhAl3", "space_group": "R-3m", "property": "electric field gradients and quadrupole couplings", "method": {"name": "r²SCAN", "program": "dft", "known_error": "In our tests on 74 crystals, 83 quadrupole couplings of various elements lay typically 10% from the measured ones, and within 25% four times in five, though small ones can be far off."}, "notes": ["The gradients are for atoms at rest. Vzz is the tensor's principal value of largest size. A coupling is the size of eQVzz/h, for the isotope's tabulated quadrupole moment Q (Stone, IAEA, INDC(NDS)-0833, 2021).", "Spin–orbit coupling is left out, which can move the gradients at and beside Hf. In our tests it moved some heavy elements' by next to nothing, and Bi's in Bi₂Se₃ by over half."], "caution": "Some of these results are doubtful; see the notes after them.", "values": {"sites": {"Hf": {"Vzz_1e21_V_per_m2": -2.03, "asymmetry": 0.0, "isotope": "177Hf", "quadrupole_coupling_size_MHz": 166, "highest_NQR_line_MHz": 35.5}, "Rh": {"Vzz_1e21_V_per_m2": 4.44, "asymmetry": 0.0}, "Al": {"Vzz_1e21_V_per_m2": -1.38, "asymmetry": 0.27, "Vzz_axis": "at 31° to its shortest bond (to Rh)", "isotope": "27Al", "quadrupole_coupling_size_MHz": 4.88, "highest_NQR_line_MHz": 1.44}}}, "structure": {"cell": {"a": 5.251, "c": 12.546}, "sites": [["Hf", "6c", 0, 0, 0.3724], ["Rh", "3a", 0, 0, 0], ["Al", "9d", 0.5, 0, 0.5]], "relaxed_in": "r²SCAN", "starting_structure": "a calculated one, made by putting other elements into a structure from the Materials Project or the Crystallography Open Database and relaxing it with the learned potential PET-OMat"}, "ground_state": {"method": "r²SCAN", "program": "dft", "energy_above_hull_meV_per_atom": 0, "magnetic_order": "none"}, "notes_on_the_results": {"notes": ["By Löwdin's projections, Al's p orbital along the axis of Vzz holds 0.91 electrons, and the two across it 0.76 each on average. These counts move charge from anions to cations, so they compare only between sites with like neighbours, and to about 0.03 electron. In our tests an imbalance of under 0.2 electron followed the gradient poorly.", "At Hf and Rh, a coarser mesh of k-points may change the gradient by up to a quarter, or by 0.04 × 10²¹ V/m² where it is small."]}, "run_times": {"this_property": ["r²SCAN single point with electric field gradients (6 atoms, 16×16×16 k-mesh): 13 s on 16 vCPUs (AMD EPYC).", "r²SCAN single point with electric field gradients (6 atoms, 2,000 k-points): 21 s on 4 vCPUs (AMD EPYC).", "r²SCAN single point (6 atoms, 1,024 k-points): 16 s on 4 vCPUs (AMD EPYC).", "Together these used 5.9 vCPU-minutes."]}}